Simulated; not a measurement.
{"formula": "Tl2AuCl4", "space_group": "P4/mmm", "property": "Bader charges", "method": {"name": "r²SCAN+rVV10, with Bader's analysis of the density", "program": "our DFT code", "known_error": "In our tests on over 100 crystals, our DFT code's and VASP's mean charges of an element differed by 0.01 e in the median, and by about 0.3 e at most, in perchlorates, where our DFT code's match a calculation with all the electrons."}, "notes": ["A Bader charge is not an oxidation state: in a salt it's usually smaller, and in an alloy it also counts how the atoms share the space.", "Our own script averages the atoms' charges, and gives any maximum of the density on a bond between two like atoms of a non-metal or metalloid to those atoms.", "The values leave out spin–orbit coupling.", "The remaining notes are on the crystal's structure and ground state.", "Without a U, the gap in r²SCAN+rVV10 of a compound with moments on an open d shell can be several times too narrow.", "r²SCAN+rVV10 can choose the wrong magnetic order, or give one to a crystal that really has none."], "structure": {"cell": {"a": 7.233, "c": 4.031}, "sites": [["Tl", "2e", 0, 0.5, 0.5], ["Au", "1a", 0, 0, 0], ["Cl", "4j", 0.2379, 0.2379, 0]], "relaxed_in": "r²SCAN+rVV10", "starting_structure": "a calculated one from the Alexandria database"}, "values": {"mean_charges_e": {"Tl": 0.76, "Au": 0.63, "Cl": -0.54}, "mean_basin_volumes_Å3": {"Tl": 29.5, "Au": 24.0, "Cl": 28.9}}, "ground_state": {"method": "r²SCAN+rVV10", "program": "our DFT code", "energy_above_hull_meV_per_atom": 58, "magnetic_order": "antiferromagnetic"}, "notes_on_the_results": {"notes": ["The basins leave out 6% of the cell, where the density is under 0.001 electrons per bohr³."]}, "run_times": {"this_property": ["Our DFT code, r²SCAN+rVV10 single point with Bader charges (14 atoms, 96 k-points, spin-polarised): 31 s on 16 vCPUs (Intel Xeon)."]}}